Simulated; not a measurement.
{"formula": "CsAg5Te3", "space_group": "P4_2/mnm", "property": "the gap and the moments in a hybrid functional", "method": {"name": "a hybrid functional, starting from the crystal as relaxed in r²SCAN+rVV10", "program": "dft", "settings": {"hybrid": "r2SCANh"}, "run_in": "r²SCANh", "as_run": ["The DFT code calculated the crystal as relaxed in r²SCAN+rVV10, with no atom moved, in r²SCANh, which has 10% exact exchange at every range, with the rest of exchange and correlation from r²SCAN."], "in_general": "Bands and any moments are made self-consistent in the hybrid from the ground state's magnetic order, with atoms held and without spin–orbit coupling. The less a crystal screens, the more exact exchange it needs. In our tests against 125 nonmagnetic solids' measured gaps, HSE06 was mostly nearer where PBE0 gave under 5 eV, which averaged 0.5 too wide. PBE0 was nearer above. Beyond 6.5 eV both fell short. The DFT code gives the levels and the moments, and our own scripts find the band edges among them.", "caveats": ["Spin–orbit coupling, which is left out, may narrow this gap. In our tests on 257 tellurides, pooled over methods from PBE and r²SCAN to hybrids and G₀W₀, it took 0.2 eV off the gap in the median, and up to 0.6.", "Those differ slightly, which adds to the error of any difference between the runs, and can by itself fail a check."]}, "notes": ["The DFT code calculated the crystal as relaxed in r²SCAN+rVV10, with no atom moved, in r²SCANh, which has 10% exact exchange at every range, with the rest of exchange and correlation from r²SCAN."], "structure": {"cell": {"a": 14.619, "c": 4.547}, "sites": [["Cs", "4f", 0.1114, 0.1114, 0], ["Ag", "4g", 0.1802, 0.8198, 0], ["Ag", "8i", 0.0143, 0.3977, 0], ["Ag", "8i", 0.211, 0.415, 0], ["Te", "4f", 0.3998, 0.3998, 0], ["Te", "8i", 0.1765, 0.6146, 0]], "relaxed_in": "r²SCAN+rVV10", "starting_structure": "a measured one from the Crystallography Open Database"}, "values": {"band_gap_by_r²SCANh_in_eV": 0.64}, "notes_on_the_results": {"notes": ["Band gap (r²SCANh): 0.64 eV, direct, at Γ. Spin–orbit coupling, which is left out, may narrow this gap. In our tests on 257 tellurides, pooled over methods from PBE and r²SCAN to hybrids and G₀W₀, it took 0.2 eV off the gap in the median, and up to 0.6. r²SCAN+rVV10's own gap is 0.17 eV, and direct."]}, "run_times": {"this_calculation": ["r²SCANh single point (36 atoms, 6 k-points): 42 s on 32 vCPUs (AMD EPYC).", "r²SCANh single point with band energies, 2 runs (36 atoms, 6 k-points): 40 s (bands at 2 k-points) and 58 s (bands at 3 k-points) on 32 vCPUs (AMD EPYC).", "r²SCANh single point (36 atoms, 6 k-points): 3.1 min on 32 vCPUs (AMD EPYC).", "Together these used 2.9 vCPU-hours."]}}